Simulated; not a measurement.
{"formula": "K5BrCl4", "space_group": "C2/m", "property": "band gap", "method": {"name": "HSE06, without phonons or spin–orbit coupling, but for the values that name the coupling", "program": "dft"}, "values": {"band_gap_eV": 6.06, "gap_type": "direct", "valence_top_at": "Γ", "conduction_bottom_at": "Γ", "least_direct_gap_eV": 6.06, "band_gap_with_spin_orbit_eV": 5.98}, "structure": {"cell": {"a": 14.764, "b": 4.451, "c": 10.909, "beta": 119.49}, "sites": [["K", "2a", 0, 0, 0], ["K", "4i", 0.2023, 0, 0.8069], ["K", "4i", 0.3949, 0, 0.6044], ["Br", "2c", 0, 0, 0.5], ["Cl", "4i", 0.2016, 0, 0.2969], ["Cl", "4i", 0.4018, 0, 0.1001]], "relaxed_in": "r²SCAN+rVV10", "starting_structure": "a calculated one from the Alexandria database"}, "ground_state": {"method": "r²SCAN+rVV10", "program": "dft", "energy_above_hull_meV_per_atom": 3, "band_gap_eV": 5.37, "magnetic_order": "none"}, "notes_on_the_results": {"notes": ["The gap with spin–orbit coupling is HSE06's, less the 0.08 eV that the coupling takes from the gap in r²SCAN on this structure."], "on_the_method": {"known_error": "In our tests on 19 halides to which it gave over 6 eV, HSE06 was 2 eV narrower than the measured gap on average."}}, "run_times": {"this_property": ["HSE06 single point with band energies (10 atoms, 24 k-points, bands at 3 k-points): 7 s on 16 vCPUs (AMD EPYC).", "r²SCAN single point, 2 runs (10 atoms): 16 s (30 k-points) and 17 s (120 k-points) on 4 vCPUs (Intel Xeon).", "r²SCAN single point with band energies (10 atoms, 30 k-points, bands at 89 k-points): 16 s on 16 vCPUs (Intel Xeon).", "r²SCAN single point with band energies (10 atoms, 30 k-points, bands at 5 k-points): 10 s on 4 vCPUs (Intel Xeon).", "r²SCAN+SOC single point with band energies (10 atoms, 30 k-points, with a search for the band edges over many further k-points): 10 s on 16 vCPUs (AMD EPYC).", "Together these used 12 vCPU-minutes.", "Of these, the runs added for a study of the band edges with spin–orbit coupling (methods run: r²SCAN, r²SCAN+SOC) used 9.8 vCPU-minutes.", "A calculation may also rest on runs that weren't added for it."]}}